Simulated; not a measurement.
{"formula": "InAsS3", "space_group": "Cmc2_1", "property": "point defect", "of": {"defect": "Ge on As's site"}, "method": {"name": "HSE06 supercell at one k-point, with the atoms held where r²SCAN+rVV10 left them after a search in PBEsol, and corrected for its size", "program": "VASP 6.6.1, with our DFT code for the band gap and the permittivities, and pydefect 0.10.1 for the correction"}, "notes": ["Charges from +1 to −1 were calculated, in a supercell of 50 atoms whose images lie 9.7 Å apart. There, at one mean-value k-point, away from Γ, VASP relaxed nine defect structures with PBEsol, and then, with r²SCAN+rVV10, the best at each charge that the defect held. A relaxation stops, often at its first step in the second functional, once it is predicted to gain under 4 meV more in the first or 8 meV in the second, and that gain is counted. One that runs out of steps may have up to 50 meV left. The size correction (after Kumagai and Oba) uses a static permittivity of 8 to 96 by axis.", "Only the nearest neighbours are listed, so longer bonds may be left out.", "The remaining notes are on the crystal's structure and ground state.", "The gap in r²SCAN+rVV10 is typically 20 to 30% too narrow, by our tests."], "structure": {"cell": {"a": 3.692, "b": 18.704, "c": 6.313}, "sites": [["In", "4a", 0, 0.164, 0], ["As", "4a", 0, 0.3546, 0.001], ["S", "4a", 0, 0.0803, 0.3419], ["S", "4a", 0, 0.2505, 0.6501], ["S", "4a", 0, 0.4137, 0.3225]], "relaxed_in": "r²SCAN+rVV10", "starting_structure": "a calculated one from the Alexandria database"}, "values": {"host_band_gap_eV": 1.5, "stable_charges": [1, -1], "transition_levels": [{"charges": "+1/-1", "above_valence_band_eV": 0.71, "below_conduction_band_eV": 0.79}]}, "ground_state": {"method": "r²SCAN+rVV10", "program": "our DFT code", "energy_above_hull_meV_per_atom": 40, "magnetic_order": "none"}, "notes_on_the_results": {"notes": ["VASP then ran HSE06 on three of the defect's structures and on the perfect cell, with the atoms held. Those are the states that were stable in r²SCAN or might become so, and the hybrid hasn't tested any other charge. The valence-band top is the perfect cell's highest level, moved by r²SCAN's step from its k-point to the true top, and the gap of 1.5 eV is HSE06's by our DFT code.", "As the Fermi level rises through the gap, the defect's charge goes from +1 to −1. (+1/−1) lies 0.71 eV above the valence-band top and 0.79 eV below the conduction-band bottom. It takes more than one electron at once (negative U), and there the charge 0 lies 0.15 eV higher.", "Counting from the valence-band top, the study from r²SCAN+rVV10's energies, in the same gap, has (+1/−1) at 0.64 eV.", "At a charge of −1, it has 6 S at 2.40 to 2.92 Å, where As had 6 S at 2.31 to 2.95 Å. At a charge of +1, it has 5 S at 2.31 to 2.69 Å, where As had 4 S at 2.31 to 2.86 Å."], "on_the_method": {"known_error": "Twenty donors' levels were 0.13 eV from measured ones on average, but the eight deeper than 0.1 eV were 0.3 off and the worst 1.2."}}, "run_times": {"this_property": ["Our DFT code, r²SCAN single point, 2 runs (10 atoms): 10 s (40 k-points) and 15 s (200 k-points) on 4 vCPUs (AMD EPYC).", "Our DFT code, r²SCAN single point with band energies, 3 runs (10 atoms, 40 k-points): from 10 s (bands at 8 k-points) to 21 s (bands at 63 k-points) on 4 vCPUs (AMD EPYC), summing to 45 s.", "Our DFT code, HSE06 single point with band energies (10 atoms, 100 k-points, bands at 2 k-points): 2.2 min on 16 vCPUs (Intel Xeon).", "Our DFT code, r²SCAN single point with band energies (10 atoms, 135 k-points, bands at 4 k-points): 17 s on 4 vCPUs (Intel Xeon).", "Our DFT code, r²SCAN DFPT Γ-point phonons, permittivity and Born charges with their ground state (10 atoms, 60 k-points, 240-point k-mesh for the density and further k-points of its own for the field's response): 67 s on 16 vCPUs (Intel Xeon).", "pydefect, finite-size charge corrections, 10 runs: 2 to 4 s each on 4 vCPUs (Intel Xeon), summing to 25 s.", "Its runs, timed or not, include those on the perfect crystal, and the semilocal search for the defect's structures."]}}